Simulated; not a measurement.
{"formula": "Nb3GaC", "space_group": "Cmcm", "property": "dilute substitutional solute", "of": {"solute": "Al"}, "method": {"name": "r²SCAN supercell, relaxed in a fixed cell and corrected for its strain", "program": "dft", "known_error": "In pure non-magnetic metals, plain r²SCAN missed 22 measured heats of solution by 0.13 eV on average and up to 0.5, 32 changes of volume by 0.6 Å³ and up to 3.8, with transition metals' the worst, and 18 bindings with a vacancy by 0.07 eV and up to 0.2, and all three heats at saturation were 0.3 to 0.7 eV too high; no compound was checked."}, "notes": ["One atom of Al took the place of one of Ga or Nb or C in a supercell of 60 atoms that repeats every 9.9 Å, and the atoms were relaxed in the fixed cell. Each of four unlike sites was calculated.", "An element's sites are numbered in the order in which the structure lists them."], "structure": {"cell": {"a": 3.293, "b": 10.716, "c": 8.425}, "sites": [["Nb", "4c", 0, 0.0502, 0.25], ["Nb", "8f", 0, 0.3684, 0.0515], ["Ga", "4c", 0, 0.7444, 0.25], ["C", "4a", 0, 0, 0]], "relaxed_in": "r²SCAN", "starting_structure": "a calculated one from the Open Quantum Materials Database"}, "values": {"replaces": "Ga", "heat_of_solution_from_its_element_eV": -0.82, "chemical_potential_of_the_replaced_atom_for_that_heat_from_its_element_eV": -1.14, "heat_of_solution_at_saturation_eV": 0.05, "change_of_volume_Å3_per_solute_atom": 0.6}, "ground_state": {"method": "r²SCAN", "program": "dft", "energy_above_hull_meV_per_atom": 0, "magnetic_order": "none"}, "notes_on_the_results": {"notes": ["Its heat of solution on Ga is −0.82 eV, counted from fcc Al (space group Fm-3m), so dissolving it gives off heat. That is for the growth of the host that favours the solute most, with a chemical potential, counted from the element at 0 K, of −1.14 eV for Ga, in equilibrium with elemental Nb and solid Nb₂C from the Materials Project. The heat would be 0.90 eV on Nb1, 1.11 eV on Nb2 and 2.98 eV on C, in the growth that favours each. So those differences needn't be site preferences. The Al prefers the site of Ga to that of Nb1 by 2.22 eV where the host is grown poorest in Ga, the site of Ga to that of Nb1 by 1.07 eV where it is poorest in Nb, and the site of Ga to that of Nb1 by 2.20 eV where it is poorest in C. At saturation the heat on Ga is 0.05 eV, with chemical potentials, counted from the elements at 0 K, of −0.69 eV for Al and −0.96 eV for Ga, in equilibrium with solid Nb₂C from the Materials Project, solid Nb₂Al from the Materials Project and solid Nb₃Al₂C from the Materials Project. The higher the heat at saturation, the less dissolves.", "With the Al on Ga, relaxing moves the nearest atoms: 8 Nb by 0.01 Å outwards. The Al ends 0.02 Å off the site, and as nearest neighbours has 8 Nb at 2.67 to 2.82 Å. By the cell's stress and the host's bulk modulus, each atom of Al would swell the crystal by 0.6 Å³, or 4% of a mean atom's volume. This state has no moments, and no run started with one on the solute.", "On Nb1 the Al would change the volume by −2.1 Å³, and has 2 C at 2.13 Å. On Nb2 it would change the volume by −1.9 Å³, and has 2 C at 2.19 Å. On C it would change the volume by +14.8 Å³, and has 6 Nb at 2.40 to 2.44 Å.", "No site between the atoms was calculated. Each cell was relaxed again after the Al had been pushed 0.3 Å off its place, so that no symmetry could hold it. That gained no more than 0.02 eV. A lower form may still have been missed. Zero-point motion and the entropy of vibrations are left out."]}, "run_times": {"this_property": ["Choice of a supercell: 2 s on 16 vCPUs (AMD EPYC).", "r²SCAN single point, 11 runs: from 14 s (10 atoms, 1,080 k-points) to 4.7 min (60 atoms, 180 k-points) on 16 vCPUs, summing to 19 min.", "r²SCAN relaxation in a fixed cell, 12 runs (60 atoms, 3×3×3 k-mesh): from 26 s (3 steps) to 2.9 min (6 steps) on 16 vCPUs, summing to 15 min.", "Together these used 9.1 vCPU-hours.", "Its runs, timed or not, include those on the perfect crystal, but not any shared ones behind its elements' energies and its competing phases."]}}